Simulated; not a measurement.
{"formula": "KFeO2", "space_group": "Pbca", "property": "relaxed structure and ground state", "method": {"name": "r²SCAN+rVV10", "program": "dft", "in_general": "The crystal is relaxed with density functional theory in a plane-wave PAW code, using r²SCAN+rVV10, with spin. That is r²SCAN, a meta-GGA functional, with the nonlocal rVV10 term for dispersion forces. DFT starts from a learned potential's guess (PET-MAD or PET-OMat) where that lies near the starting structure, and from the starting structure too where the guess goes far. A few collinear magnetic orders are tried wherever a moment survives, and the relaxation keeps the starting symmetry unless such an order lowers it. All this is at 0 K, for perfectly ordered crystals, without zero-point energy, spin–orbit coupling or a Hubbard U."}, "structure": {"cell": {"a": 5.514, "b": 11.081, "c": 15.868}, "sites": [["K", "8c", 0.1956, 0.2344, 0.1832], ["K", "8c", 0.2421, 0.0177, 0.5613], ["Fe", "8c", 0.2131, 0.2359, 0.435], ["Fe", "8c", 0.2619, 0.5083, 0.8106], ["O", "8c", 0.0603, 0.5238, 0.2141], ["O", "8c", 0.0831, 0.6994, 0.0162], ["O", "8c", 0.149, 0.5915, 0.3993], ["O", "8c", 0.1779, 0.167, 0.8412]], "relaxed_in": "r²SCAN+rVV10", "starting_structure": "a measured one from the Crystallography Open Database", "before_relaxation": {"space_group": "Pbca", "cell": {"a": 5.577, "b": 11.227, "c": 15.89}, "sites": [["K", "8c", 0.184, 0.238, 0.18], ["K", "8c", 0.242, 0.008, 0.572], ["Fe", "8c", 0.215, 0.237, 0.435], ["Fe", "8c", 0.243, 0.506, 0.817], ["O", "8c", 0.068, 0.519, 0.216], ["O", "8c", 0.091, 0.711, 0.017], ["O", "8c", 0.157, 0.584, 0.404], ["O", "8c", 0.218, 0.169, 0.839]]}}, "values": {"volume_Å3_per_atom": 15.15, "density_g_per_cm3": 3.48, "formation_energy_eV_per_atom": -1.834, "cohesive_energy_eV_per_atom": 4.72, "band_gap_eV": 2.74, "least_direct_gap_eV": 2.74, "magnetic_order": "antiferromagnetic", "net_spin_moment_μB_per_formula_unit": 0.0, "largest_atomic_spin_moment_μB": 3.49}, "measured": ["Measured at an unlisted temperature: a = 5.577 Å, b = 11.227 Å and c = 15.890 Å (Tomkowicz and Szytuła, Journal of Physics and Chemistry of Solids 38, 1117, 1977; COD 1530885). The relaxed volume is 2.5% smaller. In the measured cell, the relaxed fractional coordinates put every atom within 0.23 Å of its measured place. One K atom's 2 nearest K in the measured crystal lie at a mean of 3.31 Å, and in the relaxed one the same atoms lie at a mean of 3.39 Å. Either the calculation or the measurement may be at fault, since published coordinates are often much less sure than the cell."], "notes_on_the_results": {"notes": ["Relaxed KFeO₂: space group Pbca, 64 atoms in the primitive cell, 15.15 Å³ per atom, 3.48 g/cm³", "Neighbours: K1 has 8 O at 2.74 to 3.33 Å and 1 Fe at 3.26 Å [1 more O at 3.59 Å]. K2 has 7 O at 2.62 to 3.36 Å and 1 Fe at 3.14 Å [1 more O at 3.54 Å]. Fe1 and Fe2 have 4 O at 1.85 to 1.86 Å [FeO₄ tetrahedron, angles 107 to 114°]. O1 has 2 Fe at 1.85 Å (130° apart) and 4 K (2 at 2.66 to 2.74 and 2 at 3.18 to 3.33 Å). O2 and O3 have 2 Fe at 1.85 to 1.86 Å (129 to 138° apart) and 3 K at 2.62 to 2.96 Å. O4 has 2 Fe at 1.85 Å (138° apart) and 4 K at 2.74 to 3.30 Å. The shortest K–K distance is 3.33 Å and Fe–Fe 3.36 Å.", "DFT ends in this structure both from the starting structure and from a learned potential's guess.", "Formation energy: −1.834 eV per atom, from bcc K (space group Im-3m), ferromagnetic bcc Fe (space group Im-3m) and O₂ molecules.", "Cohesive energy: 4.72 eV per atom, from free atoms. The elements' own are K 0.92, Fe 4.92, O 2.85. The calculated values leave out spin–orbit coupling, which lowers the cohesive energy of this crystal by 0.02 eV per atom, to 4.70. That estimate has only the changes in the elements' own cohesive energies.", "Magnetism: antiferromagnetic, with no net moment. Spins are opposed in all of the Fe1–Fe2 pairs at 3.36 Å and in all of the Fe2–Fe2 pairs at 3.36 Å. The spins form alternating (001) layers, 2.1 Å apart. The moments within atomic spheres, whose radii are about 0.4 of each atom's shortest bond and so grow with it, are Fe1 ±3.48, Fe2 ±3.49 μB.", "This is the lowest state found from 86 collinear starts. On the structure relaxed from parallel spins, rougher runs with fewer k-points give the states these energies in meV per Fe, by the share of pairs that are opposed: this order (all of Fe1–Fe2 at 3.38 Å, all of Fe2–Fe2 at 3.38 Å, all of Fe1–Fe2 at 3.46 Å and all of Fe1–Fe1 at 3.49 Å), −420; 3/4 of Fe1–Fe2 at 3.38 Å, all of Fe2–Fe2 at 3.38 Å, 3/4 of Fe1–Fe2 at 3.46 Å and all of Fe1–Fe1 at 3.49 Å, −371; all of Fe1–Fe2 at 3.38 Å, half of Fe2–Fe2 at 3.38 Å, all of Fe1–Fe2 at 3.46 Å and all of Fe1–Fe1 at 3.49 Å, −370; parallel, 0. With each relaxed and with the full k-points, this state lies 454 meV per Fe below parallel spins. The list leaves out further states, from −347 up.", "Band gap (r²SCAN+rVV10): 2.74 eV, direct, at a point near k = (0.36, 0.5, 0.34). Here k is in the reciprocal axes of the conventional cell."]}, "run_times": {"this_calculation": ["The learned potential PET-OMat, first guess at the structure, which DFT may not use (64 atoms): 15 s on 4 vCPUs (AMD EPYC).", "r²SCAN+rVV10 single point, 90 runs (spin-polarised): from 12 s (64 atoms, 6 k-points, light settings) to 2.6 min (64 atoms, 48 k-points) on 16 vCPUs, summing to 36 min.", "r²SCAN+rVV10 single point (64 atoms, 6 k-points, light settings): 19 s on 4 vCPUs (AMD EPYC).", "r²SCAN+rVV10 relaxation, 3 runs (64 atoms, 8 k-points, spin-polarised): from 51 s (6 steps) to 74 s (5 steps) on 16 vCPUs, summing to 3.2 min.", "r²SCAN+rVV10 single point with band energies, 3 runs (64 atoms, 48 k-points, spin-polarised): from 2.0 min (bands at 10 k-points) to 3.2 min (bands at 29 k-points) on 16 vCPUs, summing to 8.0 min.", "Together these used 13 vCPU-hours."]}}